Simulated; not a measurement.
{"formula": "V3Ga", "space_group": "Pm-3n", "property": "sound speeds, the Debye temperature, and rough estimates of the thermal conductivity", "method": {"name": "Christoffel's equation for sound, starting from the crystal as relaxed in rVV10", "program": "VASP 6.6.1", "run_in": "rVV10", "by_quantity": ["Debye temperature, longitudinal speed of sound, transverse speed of sound: rVV10, from the elastic constants"], "in_general": "The elastic constants, from strained cells in the ground state's own method, give the speeds and the Debye temperature. Cahill's model gives the conductivity of a glass, and Slack's formula a rough one for the crystal, with no scattering calculated and the anharmonicity guessed from Poisson's ratio. In our test on 51 measured crystals, with r²SCAN's elastic constants, Slack's was typically off by a factor of 2.6, either way. The ground state's own program gives the stresses. Our own scripts fit the elastic constants to them, and apply the published formulas."}, "structure": {"cell": {"a": 4.799}, "sites": [["V", "6c", 0.25, 0, 0.5], ["Ga", "2a", 0, 0, 0]], "relaxed_in": "rVV10", "starting_structure": "a calculated one from the Materials Project"}, "values": {"longitudinal_sound_speed_of_a_polycrystal_in_km/s": 5.46, "shear_sound_speed_of_a_polycrystal_in_km/s": 1.77, "Debye_mean_of_the_sound_speeds_in_km/s": 2.0, "highest_sound_speed_in_any_direction_in_km/s": 5.69, "lowest_sound_speed_in_any_direction_in_km/s": 1.51, "acoustic_impedance_of_a_polycrystal_in_MRayl": 36.5, "Debye_temperature_from_the_elastic_constants_in_K": 248, "least_lattice_thermal_conductivity_at_300_K_by_Cahill's_model_in_W/(m_K)": 0.77, "lattice_thermal_conductivity_at_300_K_by_Slack's_formula_in_W/(m_K)": null}, "notes_on_the_results": {"notes": ["Sound, from the elastic constants by VASP's rVV10: in a polycrystal 5.46 km/s lengthwise and 1.77 in shear, from a bulk modulus of 172 GPa, a shear modulus of 21.1 GPa and a density of 6.69 g/cm³. Its acoustic impedance is 36.5 MRayl.", "The three waves' speeds in km/s are 5.69, 1.51 and 1.51 along a. Over all directions they range from 1.51 to 5.69.", "Debye temperature: 248 K, from a mean speed of 2.00 km/s, which is over the single crystal's directions and weights the slowest waves most.", "Cahill's model gives 0.77 W/(m K) at 300 K for the conductivity that its lattice would have as a glass, which is roughly the least that it could have.", "In rVV10 it is a metal, whose electrons carry and scatter heat, so Slack's estimate is left out."]}, "run_times": {"this_calculation": ["The learned potential PET-OMat, finite-difference Hessian to precondition DFT's relaxation, 2 runs (8 atoms): 8 s each on 4 vCPUs (Intel Xeon).", "VASP, rVV10 relaxation in a fixed cell for the elastic constants, 2 runs (8 atoms, 14×14×14 k-mesh, 5 steps): 22 to 31 min each on 16 vCPUs (AMD EPYC).", "Together these used 14 vCPU-hours."]}}